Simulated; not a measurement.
{"material": "amorphous SiO₂/largely crystalline HfO₂ with an oxide layer of U, at 10.9×10¹⁴ cations/cm²", "family": "thinner and thicker dipole layers between amorphous silica and largely crystalline hafnia", "design": {"dopant": "U", "codopant": null, "share": 50, "cations": 12}, "added_cations_1e14_per_cm2": {"U": 10.88}, "method": "Learned potentials made this structure. NEP89 quenched the two films, and PET-MAD relaxed them, and then, with every mass set to 25 u, melted the middle of the stack at 5000 K, held it at 3200 K for 4.5 ps, cooled it to 1400 K in 9 ps and then to 100 K, and relaxed it. r²SCAN at 500 eV (PAW, Γ point, dipole correction) then relaxed it for up to 12 steps, towards 0.12 eV/Å. Atoms tagged 0 stayed where the potentials put them, and those tagged 2 moved as one body. The undoped stacks' and crystalline oxides' values were calculated beforehand in the DFT code, with the same PAW files. A threshold shift is the vacuum step of a blank, which is the same stack with a layer of HfO₂, less this stack's. The blank's layer has as many cations as this one. What HSE06 adds to the blank is taken from a blank with eight. No cell was tested for whether bonds still join the silica to the hafnia.", "check_against_measurements": "At this dose the method failed its check. With La, Al and Y, mean shifts from the blank were 0.37 V off, where predicting no shift gives 0.29, though the three came out in the measured order. From the stack with no layer, which wasn't the check's zero, they were 0.20 V off. The measured values were interpolated or scaled from other doses, and the other elements and quantities are unchecked at this one. No measured shift was compared for U.", "limits": "There is no silicon channel, gate metal or fixed charge, and the layer was put at the interface by hand. The potentials have no explicit long-range electrostatics. PET-MAD's energies favour large dipoles more than r²SCAN's do, so it probably exaggerates differences between layers. The slab's free faces can set its gap. The melt's height is fixed by an assumed volume for each oxide, which the added thickness mostly repeats.", "note": "This is one small glass. Its step scatters from glass to glass by 0.6 to 1.2 V, depending on the layer, so only the mean of many is a prediction. A state's shares are as the DFT code divides it among the atoms, and another division would give other shares.", "zero_of_the_shifts": "The blank only adds HfO₂ to HfO₂, which should shift nothing, yet its vacuum step lies 0.41 ± 0.05 V from that of the stack with no layer, for an unknown cause. So the zero of these shifts is unsure by about that much, and those from the blank were mostly more negative than the measured ones. This layer's mean shift is negative from the blank and positive from the stack with no layer, so the calculation doesn't show which way it moves a threshold.", "threshold_shift_of_all_cells_V": {"mean": -0.301, "standard_error": 0.068, "cells": 117, "mean_from_the_stack_with_no_layer": 0.096}, "r2SCAN": {"vacuum_step_hafnia_less_silica_eV": -1.543, "slab_gap_eV": 1.544, "highest_filled_state_shares": {"O": 0.92, "Si": 0.0, "Hf": 0.04, "U": 0.05}, "lowest_empty_state_shares": {"O": 0.11, "Si": 0.0, "Hf": 0.01, "U": 0.88}, "threshold_shift_V": -0.252, "largest_force_left_eV_per_angstrom": 0.091, "dopants": {"U": {"effective_coordination_number": 4.07, "oxygen_bond_angstrom": 1.982, "share_of_its_oxygens_on_Si": 0.21, "share_of_its_oxygens_on_Hf": 0.38}}, "Si_O_Si_bridges": 42, "oxygens_on_one_Si": 12, "O_O_bonds": 0}, "structure_from_the_learned_potentials": {"cell_angstrom": [10.5, 10.5, 33.0], "elements": "O O O O O O O O O O Si O O Si O Si O Si Si Si O O Si O Si Si O O O O O O O O O Si Si Si Si O O O O Si Si Si Si O O O O O O Si O Si Si Si O Si Si O O O Si O O O O O O O O O Hf O O Hf O O O O Hf Hf O Hf Hf O O O O O O O Hf Hf Hf O O O Hf O O O O Hf O O O O O Hf Hf O O O O Hf O O O Hf Hf O O Hf Hf O O O Hf O Hf O O Hf Hf O Hf O Hf O O O U O O O O O U O O U O O O O O O O O U O O O O U O O U O O U O O O O O O O U U U O O O O O O U U", "tags": "111111010110011001101100110001111110100000001100101011010100010101000000212212122222111121121111122112211112221212222211212122112222211111212211111111111111111111111111111111111111111111111111", "positions_angstrom": [[3.626, 4.943, 13.091], [2.224, 6.975, 12.242], [8.416, 9.646, 10.141], [0.415, 10.44, 10.891], [10.134, 4.34, 10.649], [2.412, 8.506, 16.891], [4.453, 9.65, 6.917], [1.267, 3.394, 14.346], [8.537, 1.467, 6.468], [9.506, 7.982, 13.503], [3.092, 5.686, 11.734], [7.376, 3.233, 5.155], [0.946, 4.693, 7.157], [2.579, 0.773, 14.498], [6.015, 0.093, 10.756], [6.876, 3.673, 9.079], [5.668, 2.308, 6.68], [7.013, 9.31, 10.882], [0.762, 0.885, 12.172], [7.638, 4.477, 6.196], [7.559, 4.679, 10.14], [6.968, 2.124, 9.54], [7.037, 1.801, 5.94], [3.736, 7.984, 8.976], [1.054, 3.571, 10.531], [9.898, 10.098, 9.684], [4.227, 7.091, 6.569], [0.634, 2.072, 6.748], [2.06, 8.692, 7.05], [4.289, 3.319, 19.313], [2.213, 4.64, 10.897], [4.464, 9.242, 19.245], [1.326, 8.8, 14.091], [0.92, 2.377, 11.585], [8.315, 6.643, 15.855], [10.15, 5.696, 7.181], [8.348, 7.44, 12.528], [1.544, 3.213, 7.486], [5.978, 0.838, 9.327], [6.539, 0.26, 5.563], [0.088, 8.867, 8.883], [5.784, 6.479, 8.546], [7.687, 3.846, 7.694], [4.573, 2.698, 7.806], [1.9, 7.27, 13.806], [4.95, 7.19, 9.724], [0.469, 8.68, 7.301], [9.09, 5.178, 6.056], [4.325, 6.202, 10.824], [5.279, 3.87, 8.721], [6.338, 4.878, 19.455], [10.352, 9.984, 6.525], [3.634, 10.086, 15.029], [5.309, 7.014, 17.085], [9.738, 0.863, 8.655], [3.492, 8.603, 15.722], [5.798, 6.813, 6.938], [9.026, 5.416, 10.182], [4.536, 1.378, 8.762], [9.944, 0.983, 7.055], [3.575, 8.362, 7.387], [7.452, 8.797, 12.328], [6.461, 5.6, 6.109], [3.331, 7.426, 14.605], [6.073, 9.755, 6.78], [2.206, 0.629, 12.929], [9.519, 5.755, 8.674], [6.605, 8.215, 6.628], [3.15, 3.108, 7.145], [6.627, 10.364, 8.196], [1.504, 2.949, 9.074], [10.481, 7.232, 6.784], [4.799, 1.28, 26.027], [8.146, 5.174, 22.232], [1.297, 8.001, 27.417], [1.294, 9.255, 25.834], [10.229, 5.204, 24.175], [6.545, 5.416, 26.317], [6.197, 2.825, 23.535], [1.299, 6.53, 26.029], [6.545, 4.042, 27.787], [8.293, 9.257, 25.834], [10.046, 5.418, 26.317], [4.798, 2.749, 27.419], [1.757, 4.232, 22.36], [1.503, 2.961, 23.854], [1.246, 9.64, 23.504], [0.517, 9.707, 21.522], [8.296, 6.532, 26.027], [4.98, 8.462, 16.399], [4.86, 4.486, 21.621], [1.299, 4.004, 25.837], [5.021, 9.56, 22.314], [8.031, 8.406, 21.827], [4.263, 5.583, 19.96], [4.489, 8.452, 23.849], [4.713, 4.437, 23.62], [3.048, 1.602, 27.844], [3.046, 4.043, 27.795], [5.46, 5.968, 15.827], [8.156, 9.651, 23.597], [10.042, 1.603, 27.844], [3.048, 6.853, 27.845], [10.5, 7.908, 23.164], [10.176, 10.064, 17.077], [2.614, 8.158, 18.926], [2.513, 7.945, 23.572], [6.546, 9.293, 27.792], [8.297, 1.285, 26.018], [4.796, 6.532, 26.025], [8.947, 1.965, 16.81], [10.044, 0.167, 26.318], [6.784, 6.703, 22.64], [6.545, 6.851, 27.844], [10.046, 6.853, 27.843], [4.802, 9.256, 25.832], [4.793, 4.004, 25.836], [3.046, 0.167, 26.317], [3.242, 10.391, 24.152], [2.904, 5.268, 24.276], [1.295, 1.28, 26.034], [4.879, 1.158, 23.326], [4.798, 8.001, 27.417], [0.884, 2.769, 17.364], [3.047, 9.294, 27.786], [8.296, 2.751, 27.413], [10.092, 7.904, 21.033], [9.936, 3.154, 21.69], [8.296, 4.009, 25.831], [6.551, 1.6, 27.842], [8.295, 8.002, 27.418], [10.045, 4.045, 27.788], [6.549, 0.164, 26.316], [6.696, 8.101, 23.996], [9.728, 2.607, 24.172], [1.238, 6.24, 23.324], [10.207, 1.077, 21.279], [8.594, 0.609, 22.284], [1.296, 2.753, 27.421], [6.536, 0.219, 24.212], [3.047, 5.415, 26.322], [10.041, 9.294, 27.789], [9.998, 10.248, 24.303], [4.1, 6.607, 18.108], [6.124, 9.088, 20.333], [1.21, 2.158, 20.044], [6.66, 7.089, 17.933], [4.946, 3.358, 16.51], [0.932, 6.199, 14.455], [1.82, 10.154, 18.997], [8.358, 3.66, 23.423], [4.82, 6.598, 23.098], [6.089, 8.12, 10.332], [4.121, 4.24, 14.976], [2.279, 4.882, 19.559], [3.615, 2.006, 14.798], [8.696, 6.929, 19.715], [7.381, 6.328, 13.176], [0.746, 7.849, 19.449], [1.31, 0.675, 15.495], [8.399, 9.978, 15.309], [9.632, 0.815, 19.322], [4.93, 1.178, 16.627], [6.682, 0.312, 20.354], [5.88, 7.157, 20.737], [9.561, 4.313, 19.269], [3.212, 7.108, 20.544], [0.501, 4.424, 15.61], [3.494, 2.654, 23.852], [6.039, 3.975, 14.178], [1.102, 1.071, 18.054], [9.098, 4.223, 14.556], [10.119, 0.554, 13.26], [7.441, 5.26, 14.973], [7.505, 9.463, 18.265], [8.927, 6.731, 11.141], [7.619, 4.396, 17.101], [4.709, 1.62, 21.464], [6.329, 1.576, 18.174], [6.424, 0.859, 15.687], [10.318, 5.404, 17.006], [5.843, 2.848, 20.188], [8.247, 0.491, 17.556], [10.117, 9.566, 14.812], [7.439, 2.808, 21.075], [3.368, 1.276, 17.596], [6.609, 5.237, 24.187], [0.394, 6.11, 21.458], [2.682, 4.794, 16.118], [1.19, 1.258, 22.886], [8.161, 5.635, 18.418], [0.73, 4.173, 20.454]]}, "structure_after_r2SCAN": {"cell_angstrom": [10.5, 10.5, 33.0], "elements": "O O O O O O O O O O Si O O Si O Si O Si Si Si O O Si O Si Si O O O O O O O O O Si Si Si Si O O O O Si Si Si Si O O O O O O Si O Si Si Si O Si Si O O O Si O O O O O O O O O Hf O O Hf O O O O Hf Hf O Hf Hf O O O O O O O Hf Hf Hf O O O Hf O O O O Hf O O O O O Hf Hf O O O O Hf O O O Hf Hf O O Hf Hf O O O Hf O Hf O O Hf Hf O Hf O Hf O O O U O O O O O U O O U O O O O O O O O U O O O O U O O U O O U O O O O O O O U U U O O O O O O U U", "tags": "111111010110011001101100110001111110100000001100101011010100010101000000212212122222111121121111122112211112221212222211212122112222211111212211111111111111111111111111111111111111111111111111", "positions_angstrom": [[3.854, 4.79, 13.021], [2.25, 6.73, 12.261], [8.44, 9.644, 10.188], [0.445, 10.41, 10.873], [10.213, 4.345, 10.672], [2.638, 8.273, 16.845], [4.453, 9.65, 6.917], [1.695, 3.314, 14.33], [8.537, 1.467, 6.468], [9.586, 7.905, 13.493], [3.21, 5.537, 11.716], [7.376, 3.233, 5.155], [0.946, 4.693, 7.157], [2.788, 0.508, 14.386], [6.046, 0.084, 10.764], [6.876, 3.673, 9.079], [5.668, 2.308, 6.68], [7.03, 9.287, 10.905], [0.86, 0.808, 12.151], [7.638, 4.477, 6.196], [7.605, 4.64, 10.153], [6.965, 2.122, 9.536], [7.037, 1.801, 5.94], [3.736, 7.984, 8.976], [1.097, 3.514, 10.549], [9.904, 10.097, 9.679], [4.227, 7.091, 6.569], [0.634, 2.072, 6.748], [2.06, 8.692, 7.05], [4.534, 2.958, 19.244], [2.343, 4.475, 10.904], [4.696, 8.867, 19.194], [1.521, 8.634, 14.001], [0.95, 2.323, 11.617], [8.447, 6.283, 15.91], [10.15, 5.696, 7.181], [8.398, 7.361, 12.536], [1.544, 3.213, 7.486], [5.978, 0.838, 9.327], [6.539, 0.26, 5.563], [0.088, 8.867, 8.883], [5.784, 6.479, 8.546], [7.687, 3.846, 7.694], [4.573, 2.698, 7.806], [2.016, 7.077, 13.816], [4.955, 7.194, 9.715], [0.469, 8.68, 7.301], [9.09, 5.178, 6.056], [4.372, 6.17, 10.804], [5.279, 3.87, 8.721], [6.616, 4.481, 19.393], [10.352, 9.984, 6.525], [3.834, 9.811, 14.931], [5.481, 6.689, 17.013], [9.738, 0.863, 8.655], [3.698, 8.338, 15.655], [5.798, 6.813, 6.938], [9.07, 5.38, 10.179], [4.536, 1.378, 8.762], [9.944, 0.983, 7.055], [3.575, 8.362, 7.387], [7.463, 8.688, 12.338], [6.461, 5.6, 6.109], [3.481, 7.17, 14.549], [6.073, 9.755, 6.78], [2.334, 0.494, 12.832], [9.519, 5.755, 8.674], [6.605, 8.215, 6.628], [3.15, 3.108, 7.145], [6.627, 10.364, 8.196], [1.504, 2.949, 9.074], [10.481, 7.232, 6.784], [5.015, 0.782, 25.955], [8.413, 4.776, 22.183], [1.513, 7.503, 27.345], [1.51, 8.757, 25.762], [10.476, 4.683, 24.081], [6.762, 4.918, 26.244], [6.404, 2.36, 23.491], [1.515, 6.031, 25.957], [6.761, 3.544, 27.715], [8.509, 8.759, 25.762], [10.262, 4.92, 26.245], [5.015, 2.251, 27.346], [1.972, 3.793, 22.254], [1.713, 2.538, 23.78], [1.464, 9.173, 23.445], [0.73, 9.261, 21.472], [8.512, 6.034, 25.955], [5.184, 8.146, 16.321], [5.116, 4.089, 21.543], [1.516, 3.506, 25.765], [5.29, 9.08, 22.2], [8.235, 7.957, 21.771], [4.48, 5.208, 19.875], [4.725, 7.998, 23.773], [4.922, 3.978, 23.548], [3.264, 1.104, 27.772], [3.262, 3.545, 27.723], [5.645, 5.644, 15.754], [8.369, 9.182, 23.53], [10.258, 1.105, 27.772], [3.264, 6.355, 27.773], [10.724, 7.433, 23.091], [10.434, 9.722, 16.971], [2.822, 7.825, 18.866], [2.742, 7.475, 23.495], [6.762, 8.795, 27.72], [8.513, 0.787, 25.946], [5.013, 6.034, 25.953], [9.172, 1.648, 16.9], [10.26, -0.331, 26.246], [6.982, 6.238, 22.55], [6.761, 6.353, 27.772], [10.262, 6.355, 27.771], [5.019, 8.758, 25.76], [5.01, 3.506, 25.764], [3.262, -0.331, 26.245], [3.484, 9.913, 24.062], [3.101, 4.772, 24.196], [1.512, 0.782, 25.962], [5.091, 0.699, 23.259], [5.014, 7.503, 27.344], [1.139, 2.46, 17.342], [3.263, 8.796, 27.714], [8.513, 2.253, 27.341], [10.309, 7.472, 20.942], [10.158, 2.716, 21.634], [8.513, 3.511, 25.759], [6.767, 1.102, 27.769], [8.512, 7.504, 27.346], [10.261, 3.547, 27.716], [6.765, -0.334, 26.244], [6.906, 7.616, 23.925], [9.888, 2.12, 24.077], [1.471, 5.787, 23.237], [10.423, 0.626, 21.255], [8.809, 0.145, 22.225], [1.513, 2.255, 27.349], [6.73, -0.274, 24.139], [3.264, 4.917, 26.249], [10.258, 8.796, 27.717], [10.214, 9.768, 24.228], [4.27, 6.264, 18.031], [6.365, 8.642, 20.244], [1.43, 1.754, 19.966], [6.786, 6.748, 17.935], [5.036, 3.07, 16.446], [1.04, 6.078, 14.576], [2.048, 9.833, 18.986], [8.564, 3.221, 23.348], [5.026, 6.131, 23.051], [6.088, 8.125, 10.332], [4.264, 3.963, 14.864], [2.49, 4.451, 19.505], [3.857, 1.717, 14.687], [8.864, 6.616, 19.634], [7.542, 6.193, 13.25], [0.951, 7.492, 19.357], [1.53, 0.446, 15.406], [8.588, 9.799, 15.315], [9.86, 0.383, 19.283], [5.128, 0.914, 16.532], [6.913, -0.132, 20.31], [6.065, 6.716, 20.676], [9.664, 3.966, 19.267], [3.403, 6.713, 20.455], [0.776, 4.214, 15.632], [3.696, 2.198, 23.769], [6.188, 3.704, 14.099], [1.325, 0.725, 17.994], [9.39, 3.99, 14.558], [10.271, 0.441, 13.301], [7.638, 4.927, 14.905], [7.715, 9.086, 18.188], [8.96, 6.692, 11.139], [7.77, 4.058, 17.003], [4.91, 1.208, 21.409], [6.497, 1.191, 18.131], [6.639, 0.752, 15.589], [10.548, 5.114, 17.063], [6.06, 2.433, 20.147], [8.441, 0.149, 17.556], [10.317, 9.42, 14.783], [7.645, 2.385, 21.081], [3.555, 0.915, 17.503], [6.84, 4.754, 24.093], [0.636, 5.684, 21.346], [2.926, 4.664, 16.088], [1.398, 0.811, 22.845], [8.335, 5.302, 18.334], [0.917, 3.761, 20.368]]}, "run_times": ["melt and quench of 2 cells with the learned potential PET-MAD, 64 runs (192 atoms): 3,184 to 7,906 s each on 4 vCPUs (AMD EPYC, Intel Xeon).", "r²SCAN relaxation, 128 runs (192 atoms): 1,016 to 10,690 s each on 16 vCPUs (AMD EPYC, Intel Xeon).", "HSE06 single point, 4 runs (192 atoms): 844 to 1,442 s each on 16 vCPUs (AMD EPYC)."]}